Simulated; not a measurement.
{"formula": "Rb2TbYO4", "space_group": "P-3m1", "property": "point defect", "of": {"defect": "Y on Tb's site"}, "method": {"name": "r²SCAN supercell at one k-point, searched from several starting structures in PBEsol, corrected for its size, and set against HSE06's band edges", "program": "VASP 6.6.1, with our DFT code for the band edges and the permittivity, and pydefect 0.10.1 for the correction"}, "notes": ["Charges from +2 to −2 were calculated, in a supercell of 72 atoms whose images lie 10.5 Å apart. There, at one mean-value k-point, away from Γ, VASP relaxed 15 defect structures with PBEsol, and then, with r²SCAN, the best at each charge that the defect held. A relaxation stops, often at its first step in the second functional, once it is predicted to gain under 4 meV more in the first or 8 meV in the second, and that gain is counted. One that runs out of steps may have up to 50 meV left. The size correction (after Kumagai and Oba) uses a static permittivity of 9.9 to 15.9 by axis.", "Aligned by the mean electrostatic potential, HSE06's valence-band top lies 0.73 eV below r²SCAN's, and its conduction-band bottom 0.26 eV above r²SCAN's, whose gap is 4.32 eV with the supercell's settings. The 4f electrons of Tb are held in the core, so any band edge, level or trapping that they would bring is left out. Unless it is said below, a deep level stays put while those edges move, so its depth changes by that edge's shift.", "The competing phases have Tb only as trivalent, so a real phase with another valence could raise the defect's least cost.", "A real Tb ion may take a hole itself, and turn tetravalent, so a state or level that has holes on other atoms may not be real.", "An electron that might trap itself beside it wasn't sought. Only the nearest neighbours are listed, so longer bonds may be left out. HSE06 often makes so wide a gap too narrow, by a few tenths of an eV or, in the widest, by over 2 eV, so levels may lie further from one edge or both than is given, and one just inside the true gap may be missed. The edges' error also passes into the formation energies of charged states, and of those with a shallow or localised carrier.", "The remaining notes are on the crystal's structure and ground state.", "Tb is calculated as trivalent, with its 4f electrons held in the core, so their moment and levels are left out. Its PAW file is pslibrary's, regenerated with an added f projector that was set by agreement with VASP.", "Tb's filled 4f level can really lie above the anions' bands, and narrow the gap greatly.", "The gap in r²SCAN is usually too narrow, unless a real 4f level lies inside it."], "caution": "Some of these results are doubtful; see the notes after them.", "structure": {"cell": {"a": 3.489, "c": 13.017}, "sites": [["Rb", "2d", "1/3", "2/3", 0.2505], ["Tb", "1a", 0, 0, 0], ["Y", "1b", 0, 0, 0.5], ["O", "2d", "1/3", "2/3", 0.5877], ["O", "2d", "1/3", "2/3", 0.9112]], "relaxed_in": "r²SCAN", "starting_structure": "a calculated one from the Open Quantum Materials Database"}, "values": {"host_band_gap_eV": 5.31, "stable_charges": [0], "transition_levels": [], "formation_energy_with_fermi_level_at_valence_band_top_eV": {"0": -0.04}, "formation_energy_with_fermi_level_in_mid_gap_eV": -0.04, "growth_for_these_energies": {"favours_the_defect": "most", "chemical_potentials_from_elements_at_0_K_eV": {"Y": -3.28, "Tb": -3.28}, "in_equilibrium_with": ["solid RbYO₂ from the Materials Project"]}, "opposite_growth": {"chemical_potentials_from_elements_at_0_K_eV": {"Y": -3.31, "Tb": -3.29}, "in_equilibrium_with": ["solid RbTbO₂ (structure by analogy)"], "adds_to_formation_energy_eV": 0.02}}, "ground_state": {"method": "r²SCAN", "program": "our DFT code", "energy_above_hull_meV_per_atom": 0, "magnetic_order_without_4f_moments": "none"}, "notes_on_the_results": {"notes": ["At a charge of 0, it has 6 O at 2.31 Å, where Tb had 6 O at 2.32 Å. At a charge of +1 the defect has the localised hole. It is shared by two O, which close from 3.04 to 2.83 Å and hold 46% and 28% of its orbital.", "The following capture's numbers are only for information, and aren't settled, since the energy of one of its two charges isn't. At a charge of +1 the defect can capture an electron from the conduction-band bottom, which frees 4.81 eV. The atoms then move, by 2.5 amu^½ Å in mass-weighted distance, and give 0.90 eV to phonons, so the emission peaks at 3.91 eV. Of that relaxation, 0.38 eV is the correction for the cell's size, mostly for the ions' polarisation beyond it. The motion and its forces are only those within the cell. By the forces that set off that motion, the phonons' mean energy is 44 meV, and so the Huang–Rhys factor is 21. That makes the band 0.47 eV wide at half its height in the cold, and 0.56 eV at 300 K. The two states' parabolas cross 4.2 eV up, which is the classical barrier to capture without light. Any error in HSE06's gap passes into these energies.", "A hole traps itself beside it by 0.50 eV, and in the perfect crystal by 0.50 eV, so the defect hardly binds it, and the energy and levels at a charge of +1 aren't counted.", "These numbers aren't settled, and are only for information. With the Fermi level at the valence-band top, the formation energy came out at 0.41 eV at a charge of +2 and −0.55 eV at +1. A localised carrier's energy is from an orbital of the distorted cell without it, and moves with its band edge from r²SCAN to HSE06. Counted from the valence-band top, the runs put the level (+1/0) at 0.50 eV.", "O₂ is taken as no richer than at 1000 K and 1 bar, and all else is at 0 K. When neutral it costs about nothing, so it mixes freely with the host."], "on_the_method": {"known_error": "This sort of defect wasn't checked systematically, but donors' levels deeper than 0.1 eV were 0.4 eV from measured ones on average, and anion vacancies' 0.6 eV; formation energies were 0.5 eV off for Schottky and Frenkel pairs, nearly all in halides, and a like calculation of neutral oxygen vacancies was 0.8 eV off."}}, "run_times": {"this_property": ["Our DFT code, r²SCAN single point (8 atoms, 98 k-points): 7 s on 4 vCPUs (Intel Xeon).", "Our DFT code, HSE06 single point with band energies (8 atoms, 54 k-points, bands at 2 k-points): 17 s on 16 vCPUs (AMD EPYC).", "Our DFT code, r²SCAN single point with band energies (8 atoms, 225 k-points, bands at 4 k-points): 11 s on 4 vCPUs (Intel Xeon).", "Our DFT code, r²SCAN DFPT Γ-point phonons, permittivity and Born charges with their ground state (8 atoms, 98 k-points, 128-point k-mesh for the field's response in a reduced basis, 576-point k-mesh for the sum of the electric susceptibility): 57 s on 16 vCPUs (AMD EPYC).", "pydefect, finite-size charge corrections, 17 runs: 2 to 7 s each on 4 vCPUs (AMD EPYC), summing to 45 s.", "Its runs, timed or not, include those on the perfect crystal, and any on an element, but not those behind its hull of competing phases."]}}